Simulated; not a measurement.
{"formula": "TiSe", "space_group": "Pnma", "property": "band gap", "method": {"name": "HSE06, without phonons or spin–orbit coupling", "program": "dft", "known_error": "In our tests HSE06 left no gap in two magnets that are measured to have one of about 1 eV or more."}, "notes": ["The calculation keeps the crystal's symmetry, so it could miss a gap that needs orbitals or charges to order, or atoms to pair.", "The remaining notes are on the crystal's structure and ground state.", "A real form can lie above another if it is made at high pressure or temperature. DFT can also misrank two forms, as r²SCAN puts rutile above anatase, and hcp Co above bcc."], "caution": "The crystal's structure or ground state is in some doubt; see the notes after the results.", "structure": {"cell": {"a": 6.44, "b": 3.496, "c": 6.241}, "sites": [["Ti", "4c", 0.0058, 0.25, 0.192], ["Se", "4c", 0.2164, 0.25, 0.5834]], "relaxed_in": "r²SCAN", "starting_structure": "a measured one from the Crystallography Open Database"}, "values": {"band_gap_eV": 0.0, "sizes_of_the_largest_moments_within_atomic_spheres_μB": {"Ti": 0.23}}, "ground_state": {"method": "r²SCAN", "program": "dft", "energy_above_hull_meV_per_atom": 13, "band_gap_eV": 0.0, "magnetic_order": "antiferromagnetic"}, "notes_on_the_results": {"notes": ["The valence and conduction bands overlap, by at least 0.32 eV.", "The remaining notes are on the crystal's structure and ground state.", "The crystal lies 13 meV per atom above another structure of this formula, one built by analogy with a form of TiS, in space group P-6m2.", "DFT often gives a metal weak moments that the real one lacks, so this one's may not be real."]}, "run_times": {"this_property": ["HSE06 single point with band energies (8 atoms, 108 k-points, bands at 7 k-points, spin-polarised): 5.6 min on 16 vCPUs (AMD EPYC).", "PBEsol+U single point, 2 runs (8 atoms, 45 k-points, spin-polarised): 13 to 18 s each on 4 vCPUs.", "PBEsol+U search for the lowest filling of the orbitals (8 atoms, 45 k-points, spin-polarised, light settings): 2.2 min on 4 vCPUs (Intel Xeon).", "HSE06 single point (8 atoms, 108 k-points, spin-polarised): 4.0 min on 16 vCPUs (Intel Xeon).", "Together these used 2.8 vCPU-hours."]}}